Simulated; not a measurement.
{"material": "amorphous Al₀.₈B₀.₂O₁.₅ on AlGaAs₂", "family": "amorphous insulators on silicon, germanium and other cubic channels", "design": {"channel": "AlGaAs2", "host": "Al", "guest": "B", "share": 0.2, "nitrogen": 0}, "what": "one periodic stack of amorphous Al₀.₈B₀.₂O₁.₅ and AlGaAs₂(001), with two interfaces", "formula": "Al75Ga24As40B13O108", "method": "A stack is periodic, with two abrupt interfaces on AlGaAs₂(001), and has no native oxide, interlayer, hydrogen or fixed charge. Both of the channel's faces end in Al and Ga. The insulator has just enough extra anions to take the electrons of the faces' cut bonds. The channel is an unstrained, ordered cell of eight atoms, and not a random alloy. The insulator was melted and quenched between the faces by the learned potential PET-MAD, with every mass set to 25 u, under restraints that keep the channel whole, its back bonds free of anions, the anions apart and the film unpolarised. Then r²SCAN relaxed it for up to about eight steps at one k-point, with the channel's inner planes held, and lined up the two sides by the potentials at their atoms. The insulator's edges are medians over 6 cells of the glass alone, which PET-MAD quenched and r²SCAN relaxed. They are from PBE0 with 1/ε∞ of exact exchange, in one snapshot of PET-MAD's zero-point and 300 K vibrations. The channel's edges are HSE06's at r²SCAN's lattice, with the valence edge raised as spin–orbit coupling raises r²SCAN's. The code is our DFT code, but for the channel's lattice and spin–orbit shift and the glass's ε∞, which are VASP's.", "check_against_measurements": {"summary": "This method failed its check, against internal photoemission from one group on 12 channels and photoemission from seven groups on silicon. Between channels, a change in the insulator's conduction edge over the channel's valence edge was 0.68 eV off (root mean square), where 0.5 was allowed and predicting no change gives 0.70. A change of insulator was 0.69 eV off for electrons, against 0.64, and 0.87 for holes, against 0.92. Without silica, both were about twice as far off as predicting no change. Against internal photoemission, the conduction edges of insulators other than silica lay 0.5 eV too low on silicon, on average, and 0.5 eV too high on germanium. Barriers for holes were 0.7 eV too high on average, and Al₂O₃'s and HfO₂'s on silicon 0.9 to 2.3 eV too high. Nine of the alloy channels weren't compared, SiGe among them. The channel's gap, which the barrier for electrons subtracts, is unchecked, as are the density, the permittivity and the bonds.", "properties": {}}, "caveats": ["The potential feels no long-range field, and it sets where the ions near the interface end up, and so the interface's dipole. Melting eight pairs again in r²SCAN moved their mean barriers by up to 0.7 eV, and the standard errors leave that out.", "A stack has a gap if r²SCAN gives it over 0.3 eV at its one k-point. The others are averaged in, and the mean is unsound if they are the majority.", "By our own rule, a cell is partly crystallised if its cations' strongest Bragg peak is over half a perfect crystal's. Glassy ones have 0.15 to 0.4 of it, and some lie between.", "The hybrid's gaps of these glasses can miss those of real films by about 2 eV either way. Silica's is 9.9 eV against a measured 8.9 (Afanas'ev and Stesmans, 2000)."], "this_stack": {"electron_barrier_ev": 2.406, "hole_barrier_ev": 3.539, "r2scan_gap_at_one_k_point_ev": 2.211}, "mean_of_all_stacks": {"electron_barrier_ev": 1.812, "hole_barrier_ev": 4.135, "percent_with_a_gap": 100.0}, "partly_crystallised": false, "strongest_bragg_peak_of_the_cations": 0.172, "mean_atom_of_the_channel_faces": {"bonds_to_insulator_anions": 2.062, "bonds_to_insulator_cations": 0.375, "bonds_along_the_face": 0.0, "share_with_under_four_bonds": 0.0}, "largest_force_left_ev_angstrom": 0.071, "quench_ps": 14.1, "structure_from_learned_potential": {"lattice_angstrom": [[11.347, 0.0, 0.0], [0.0, 11.347, 0.0], [0.0, 0.0, 32.072]], "sites_fractional": [["Al", 0.9888, 0.996, 0.4471], ["Ga", 0.2859, 0.2867, 0.4382], ["Al", 0.0263, 0.5354, 0.4432], ["Ga", 0.2425, 0.7512, 0.4297], ["Al", 0.5451, 0.0085, 0.4522], ["Ga", 0.7294, 0.2268, 0.4394], ["Al", 0.487, 0.5236, 0.4481], ["Ga", 0.7752, 0.7838, 0.4309], ["As", 0.1262, 0.3825, 0.3993], ["As", 0.3936, 0.1248, 0.4046], ["As", 0.1239, 0.8964, 0.397], ["As", 0.3837, 0.6327, 0.3932], ["As", 0.6231, 0.3878, 0.4037], ["As", 0.8812, 0.1279, 0.3982], ["As", 0.6273, 0.8909, 0.3937], ["As", 0.8821, 0.6279, 0.3967], ["Al", 0.0043, 0.2542, 0.3546], ["Ga", 0.261, 0.0122, 0.3552], ["Al", 0.0057, 0.7575, 0.3532], ["Ga", 0.2524, 0.5028, 0.3531], ["Al", 0.5052, 0.2555, 0.3565], ["Ga", 0.7584, 0.0087, 0.3518], ["Al", 0.5071, 0.7578, 0.3518], ["Ga", 0.7505, 0.499, 0.3553], ["As", 0.1246, 0.125, 0.3096], ["As", 0.3754, 0.375, 0.3096], ["As", 0.1246, 0.625, 0.3096], ["As", 0.3754, 0.875, 0.3096], ["As", 0.6246, 0.125, 0.3096], ["As", 0.8754, 0.375, 0.3096], ["As", 0.6246, 0.625, 0.3096], ["As", 0.8754, 0.875, 0.3096], ["Al", 0.0, 0.0, 0.2654], ["Ga", 0.25, 0.25, 0.2654], ["Al", 0.0, 0.5, 0.2654], ["Ga", 0.25, 0.75, 0.2654], ["Al", 0.5, 0.0, 0.2654], ["Ga", 0.75, 0.25, 0.2654], ["Al", 0.5, 0.5, 0.2654], ["Ga", 0.75, 0.75, 0.2654], ["As", 0.1246, 0.375, 0.2211], ["As", 0.3754, 0.125, 0.2211], ["As", 0.1246, 0.875, 0.2211], ["As", 0.3754, 0.625, 0.2211], ["As", 0.6246, 0.375, 0.2211], ["As", 0.8754, 0.125, 0.2211], ["As", 0.6246, 0.875, 0.2211], ["As", 0.8754, 0.625, 0.2211], ["Al", 0.0, 0.25, 0.1769], ["Ga", 0.25, 0.0, 0.1769], ["Al", 0.0, 0.75, 0.1769], ["Ga", 0.25, 0.5, 0.1769], ["Al", 0.5, 0.25, 0.1769], ["Ga", 0.75, 0.0, 0.1769], ["Al", 0.5, 0.75, 0.1769], ["Ga", 0.75, 0.5, 0.1769], ["As", 0.1246, 0.125, 0.1327], ["As", 0.3754, 0.375, 0.1327], ["As", 0.1246, 0.625, 0.1327], ["As", 0.3754, 0.875, 0.1327], ["As", 0.6246, 0.125, 0.1327], ["As", 0.8754, 0.375, 0.1327], ["As", 0.6246, 0.625, 0.1327], ["As", 0.8754, 0.875, 0.1327], ["Al", 0.9999, 0.0011, 0.0871], ["Ga", 0.2465, 0.2483, 0.0883], ["Al", 0.9943, 0.5096, 0.0877], ["Ga", 0.2464, 0.7481, 0.0885], ["Al", 0.4991, 0.0035, 0.0884], ["Ga", 0.7504, 0.2468, 0.0872], ["Al", 0.5017, 0.5012, 0.0885], ["Ga", 0.7447, 0.7519, 0.0888], ["As", 0.1181, 0.3752, 0.044], ["As", 0.3721, 0.1251, 0.0438], ["As", 0.1096, 0.8577, 0.045], ["As", 0.3801, 0.6302, 0.0443], ["As", 0.6188, 0.3715, 0.0438], ["As", 0.8823, 0.1316, 0.0399], ["As", 0.6105, 0.8713, 0.0431], ["As", 0.8771, 0.6453, 0.0445], ["Al", 0.9687, 0.3028, 0.9941], ["Ga", 0.2386, 0.9871, 0.0084], ["Al", 0.9929, 0.7602, 0.9829], ["Ga", 0.2731, 0.4776, 0.0076], ["Al", 0.4835, 0.2583, 0.9971], ["Ga", 0.7712, 0.9671, 0.0069], ["Al", 0.4617, 0.7741, 0.9924], ["Ga", 0.755, 0.5034, 0.0093], ["O", 0.1575, 0.0742, 0.6504], ["O", 0.7869, 0.8828, 0.8808], ["O", 0.2697, 0.2914, 0.6442], ["O", 0.6462, 0.6613, 0.8924], ["Al", 0.419, 0.9451, 0.7167], ["O", 0.0328, 0.9292, 0.5766], ["O", 0.6352, 0.1486, 0.73], ["O", 0.2487, 0.4344, 0.825], ["B", 0.4997, 0.8705, 0.5803], ["Al", 0.5109, 0.5246, 0.6381], ["Al", 0.0101, 0.5479, 0.6214], ["O", 0.944, 0.8132, 0.7798], ["Al", 0.0791, 0.1142, 0.9297], ["O", 0.783, 0.0411, 0.798], ["Al", 0.7462, 0.0574, 0.7439], ["O", 0.4258, 0.0657, 0.678], ["O", 0.7318, 0.3256, 0.7965], ["Al", 0.4004, 0.2163, 0.6659], ["O", 0.2833, 0.7758, 0.4882], ["Al", 0.2494, 0.4485, 0.6283], ["Al", 0.7652, 0.7297, 0.8665], ["O", 0.0543, 0.5318, 0.731], ["Al", 0.1233, 0.2217, 0.648], ["B", 0.8285, 0.0712, 0.6623], ["O", 0.8542, 0.3928, 0.7213], ["Al", 0.514, 0.6851, 0.6997], ["Al", 0.2877, 0.8917, 0.8483], ["O", 0.2553, 0.4854, 0.7395], ["O", 0.144, 0.042, 0.9695], ["B", 0.642, 0.2972, 0.6386], ["O", 0.4162, 0.2826, 0.7164], ["Al", 0.8966, 0.3335, 0.668], ["Al", 0.8991, 0.5425, 0.7125], ["O", 0.3125, 0.6654, 0.7894], ["B", 0.2488, 0.8218, 0.9394], ["Al", 0.4117, 0.4359, 0.7328], ["Al", 0.7899, 0.3723, 0.8498], ["Al", 0.8378, 0.9578, 0.9251], ["O", 0.6323, 0.4262, 0.8532], ["Al", 0.554, 0.5482, 0.8716], ["O", 0.5812, 0.9979, 0.8439], ["O", 0.4525, 0.6133, 0.8406], ["Al", 0.0457, 0.9272, 0.7936], ["O", 0.5622, 0.7137, 0.96], ["Al", 0.6755, 0.7332, 0.6096], ["Al", 0.0712, 0.4985, 0.5429], ["O", 0.7211, 0.5991, 0.5886], ["O", 0.4057, 0.8164, 0.8247], ["Al", 0.9719, 0.0529, 0.5454], ["O", 0.0301, 0.2553, 0.6921], ["O", 0.0545, 0.0108, 0.7439], ["O", 0.5507, 0.2144, 0.6442], ["O", 0.1378, 0.6375, 0.4536], ["O", 0.5335, 0.9411, 0.6111], ["O", 0.2773, 0.2389, 0.84], ["O", 0.9147, 0.4333, 0.8201], ["O", 0.9327, 0.0732, 0.9155], ["Al", 0.8666, 0.3586, 0.7738], ["O", 0.469, 0.3945, 0.5384], ["Al", 0.4982, 0.1766, 0.7484], ["Al", 0.9195, 0.7763, 0.6576], ["B", 0.397, 0.6975, 0.82], ["O", 0.5585, 0.1596, 0.9661], ["Al", 0.3781, 0.4548, 0.9318], ["Al", 0.6038, 0.3636, 0.56], ["O", 0.0048, 0.0263, 0.8304], ["O", 0.8938, 0.879, 0.4593], ["O", 0.1903, 0.8729, 0.8053], ["Al", 0.8643, 0.5247, 0.9324], ["O", 0.755, 0.29, 0.6498], ["O", 0.2671, 0.9341, 0.7247], ["Al", 0.8197, 0.8651, 0.5093], ["O", 0.6001, 0.4025, 0.6174], ["O", 0.478, 0.5297, 0.6947], ["B", 0.6133, 0.6255, 0.937], ["Al", 0.9907, 0.5535, 0.8451], ["O", 0.4983, 0.4423, 0.7754], ["O", 0.012, 0.2544, 0.9445], ["O", 0.6467, 0.2199, 0.5555], ["Al", 0.3508, 0.9005, 0.5129], ["O", 0.0945, 0.5434, 0.8842], ["O", 0.9794, 0.6217, 0.9541], ["O", 0.3791, 0.5074, 0.6148], ["O", 0.0979, 0.1558, 0.5626], ["O", 0.8741, 0.6251, 0.8744], ["O", 0.5065, 0.2156, 0.8029], ["O", 0.3321, 0.8486, 0.9714], ["O", 0.8231, 0.0119, 0.526], ["Al", 0.881, 0.3803, 0.5149], ["Al", 0.9004, 0.129, 0.8199], ["O", 0.3551, 0.3818, 0.8862], ["Al", 0.7961, 0.7555, 0.7658], ["B", 0.6541, 0.848, 0.7161], ["O", 0.9173, 0.0735, 0.6348], ["O", 0.1323, 0.4863, 0.5948], ["Al", 0.1236, 0.908, 0.7093], ["O", 0.2514, 0.5348, 0.9516], ["Al", 0.9912, 0.1463, 0.7292], ["B", 0.1593, 0.5069, 0.7122], ["O", 0.5895, 0.7909, 0.5631], ["O", 0.5605, 0.6747, 0.6444], ["O", 0.855, 0.6079, 0.7638], ["Al", 0.5673, 0.7594, 0.5062], ["B", 0.7984, 0.5301, 0.57], ["O", 0.7134, 0.0193, 0.9532], ["Al", 0.4709, 0.0663, 0.8183], ["O", 0.7544, 0.4382, 0.5441], ["O", 0.5198, 0.6279, 0.485], ["B", 0.6696, 0.1385, 0.9526], ["O", 0.4086, 0.7767, 0.7246], ["O", 0.5694, 0.9099, 0.6953], ["O", 0.8113, 0.2655, 0.4884], ["O", 0.3927, 0.8596, 0.5624], ["O", 0.283, 0.0304, 0.5069], ["Al", 0.8752, 0.2382, 0.9131], ["O", 0.2477, 0.2674, 0.4964], ["O", 0.1361, 0.7629, 0.7344], ["O", 0.0159, 0.3452, 0.5414], ["O", 0.3822, 0.4136, 0.4589], ["O", 0.1694, 0.5057, 0.6707], ["Al", 0.5698, 0.035, 0.6528], ["O", 0.5141, 0.5296, 0.9246], ["O", 0.8773, 0.4216, 0.9814], ["O", 0.8574, 0.0954, 0.706], ["O", 0.747, 0.8986, 0.7364], ["O", 0.6485, 0.7295, 0.725], ["O", 0.9676, 0.4932, 0.4909], ["O", 0.7247, 0.7839, 0.8153], ["Al", 0.1797, 0.1354, 0.5148], ["Al", 0.1235, 0.6068, 0.9305], ["Al", 0.013, 0.6827, 0.7571], ["O", 0.225, 0.5031, 0.5185], ["O", 0.7202, 0.5681, 0.9541], ["O", 0.9211, 0.6973, 0.703], ["O", 0.0073, 0.7028, 0.6195], ["Al", 0.0456, 0.9939, 0.6279], ["Al", 0.7587, 0.1578, 0.5282], ["O", 0.7192, 0.0451, 0.6533], ["B", 0.2589, 0.1371, 0.8606], ["O", 0.9405, 0.2172, 0.7748], ["O", 0.3865, 0.3692, 0.9785], ["Al", 0.2736, 0.7994, 0.7593], ["O", 0.8449, 0.2211, 0.8586], ["O", 0.8711, 0.7742, 0.5459], ["O", 0.9203, 0.5308, 0.5735], ["O", 0.8957, 0.1878, 0.5597], ["O", 0.0937, 0.6708, 0.541], ["O", 0.2673, 0.8453, 0.8992], ["Al", 0.0043, 0.7699, 0.5694], ["O", 0.0445, 0.0633, 0.4928], ["O", 0.6479, 0.1107, 0.47], ["B", 0.2912, 0.3551, 0.8516], ["O", 0.0788, 0.6139, 0.8035], ["O", 0.1445, 0.7589, 0.95], ["B", 0.0042, 0.2511, 0.5719], ["O", 0.1785, 0.1183, 0.8894], ["O", 0.7056, 0.7875, 0.4847], ["O", 0.0125, 0.2867, 0.6155], ["O", 0.8829, 0.8689, 0.9688], ["Al", 0.3379, 0.395, 0.5124], ["Al", 0.215, 0.5442, 0.7928], ["Al", 0.5824, 0.3532, 0.8062], ["O", 0.8511, 0.3997, 0.9005], ["O", 0.7433, 0.223, 0.9406], ["Al", 0.7128, 0.9372, 0.833], ["O", 0.4928, 0.8965, 0.4867], ["O", 0.782, 0.8034, 0.6381], ["O", 0.0302, 0.8853, 0.6666], ["Al", 0.2026, 0.6525, 0.5044], ["O", 0.4475, 0.0321, 0.7636], ["O", 0.9185, 0.4882, 0.6587], ["O", 0.3337, 0.0434, 0.8465]]}, "structure_after_r2scan": {"lattice_angstrom": [[11.347, 0.0, 0.0], [0.0, 11.347, 0.0], [0.0, 0.0, 32.072]], "sites_fractional": [["Al", 0.9832, 0.9881, 0.4478], ["Ga", 0.2787, 0.2776, 0.4387], ["Al", 0.0219, 0.5258, 0.4441], ["Ga", 0.2372, 0.7427, 0.4317], ["Al", 0.5404, 0.0006, 0.4534], ["Ga", 0.7259, 0.2179, 0.4402], ["Al", 0.4807, 0.5135, 0.4484], ["Ga", 0.7696, 0.7769, 0.4306], ["As", 0.1232, 0.377, 0.3994], ["As", 0.3903, 0.1197, 0.4055], ["As", 0.1219, 0.89, 0.3984], ["As", 0.3794, 0.628, 0.3942], ["As", 0.6211, 0.3813, 0.4048], ["As", 0.8781, 0.1225, 0.3987], ["As", 0.6237, 0.8867, 0.3942], ["As", 0.8788, 0.6222, 0.3977], ["Al", 0.0006, 0.2505, 0.3545], ["Ga", 0.2578, 0.0077, 0.3556], ["Al", 0.0024, 0.7534, 0.3539], ["Ga", 0.2493, 0.4995, 0.3532], ["Al", 0.5023, 0.252, 0.3568], ["Ga", 0.7551, 0.0051, 0.3519], ["Al", 0.5029, 0.7538, 0.3522], ["Ga", 0.7476, 0.4956, 0.3553], ["As", 0.1246, 0.125, 0.3096], ["As", 0.3754, 0.375, 0.3096], ["As", 0.1246, 0.625, 0.3096], ["As", 0.3754, 0.875, 0.3096], ["As", 0.6246, 0.125, 0.3096], ["As", 0.8754, 0.375, 0.3096], ["As", 0.6246, 0.625, 0.3096], ["As", 0.8754, 0.875, 0.3096], ["Al", 0.0, 0.0, 0.2654], ["Ga", 0.25, 0.25, 0.2654], ["Al", 0.0, 0.5, 0.2654], ["Ga", 0.25, 0.75, 0.2654], ["Al", 0.5, 0.0, 0.2654], ["Ga", 0.75, 0.25, 0.2654], ["Al", 0.5, 0.5, 0.2654], ["Ga", 0.75, 0.75, 0.2654], ["As", 0.1246, 0.375, 0.2211], ["As", 0.3754, 0.125, 0.2211], ["As", 0.1246, 0.875, 0.2211], ["As", 0.3754, 0.625, 0.2211], ["As", 0.6246, 0.375, 0.2211], ["As", 0.8754, 0.125, 0.2211], ["As", 0.6246, 0.875, 0.2211], ["As", 0.8754, 0.625, 0.2211], ["Al", 0.0, 0.25, 0.1769], ["Ga", 0.25, 0.0, 0.1769], ["Al", 0.0, 0.75, 0.1769], ["Ga", 0.25, 0.5, 0.1769], ["Al", 0.5, 0.25, 0.1769], ["Ga", 0.75, 0.0, 0.1769], ["Al", 0.5, 0.75, 0.1769], ["Ga", 0.75, 0.5, 0.1769], ["As", 0.1246, 0.125, 0.1327], ["As", 0.3754, 0.375, 0.1327], ["As", 0.1246, 0.625, 0.1327], ["As", 0.3754, 0.875, 0.1327], ["As", 0.6246, 0.125, 0.1327], ["As", 0.8754, 0.375, 0.1327], ["As", 0.6246, 0.625, 0.1327], ["As", 0.8754, 0.875, 0.1327], ["Al", 0.0017, 0.9991, 0.0867], ["Ga", 0.2484, 0.246, 0.0884], ["Al", 0.9968, 0.5063, 0.0876], ["Ga", 0.2487, 0.7467, 0.0882], ["Al", 0.5003, 0.0017, 0.088], ["Ga", 0.7521, 0.2451, 0.087], ["Al", 0.504, 0.4993, 0.0882], ["Ga", 0.7461, 0.7503, 0.0887], ["As", 0.1181, 0.3694, 0.0436], ["As", 0.3705, 0.1203, 0.0434], ["As", 0.1105, 0.8543, 0.0437], ["As", 0.3844, 0.6295, 0.0436], ["As", 0.6212, 0.3687, 0.0435], ["As", 0.8831, 0.1277, 0.0393], ["As", 0.6117, 0.8679, 0.0427], ["As", 0.8796, 0.6416, 0.0445], ["Al", 0.9702, 0.2945, 0.993], ["Ga", 0.2417, 0.9802, 0.0061], ["Al", 0.9918, 0.7533, 0.983], ["Ga", 0.2739, 0.4744, 0.0097], ["Al", 0.4853, 0.2523, 0.9984], ["Ga", 0.7734, 0.9613, 0.0062], ["Al", 0.47, 0.7706, 0.9903], ["Ga", 0.7598, 0.4986, 0.0084], ["O", 0.1527, 0.0526, 0.6504], ["O", 0.7832, 0.864, 0.8799], ["O", 0.2625, 0.27, 0.6431], ["O", 0.6487, 0.6405, 0.8912], ["Al", 0.4102, 0.9255, 0.7174], ["O", 0.025, 0.9115, 0.578], ["O", 0.6283, 0.127, 0.7284], ["O", 0.2554, 0.3902, 0.8268], ["B", 0.4902, 0.8594, 0.5813], ["Al", 0.5019, 0.5055, 0.6374], ["Al", 0.9942, 0.5339, 0.6195], ["O", 0.9442, 0.7888, 0.7814], ["Al", 0.0763, 0.1022, 0.9271], ["O", 0.7733, 0.0232, 0.7967], ["Al", 0.7388, 0.0355, 0.7425], ["O", 0.4194, 0.0493, 0.6795], ["O", 0.7274, 0.3144, 0.7963], ["Al", 0.3936, 0.1986, 0.6652], ["O", 0.2771, 0.7652, 0.4906], ["Al", 0.2414, 0.4295, 0.6287], ["Al", 0.7654, 0.7092, 0.8646], ["O", 0.0529, 0.5221, 0.7305], ["Al", 0.1167, 0.1995, 0.648], ["B", 0.8234, 0.0516, 0.6627], ["O", 0.8548, 0.3761, 0.722], ["Al", 0.5045, 0.6657, 0.6994], ["Al", 0.2813, 0.8858, 0.8471], ["O", 0.2503, 0.4619, 0.7442], ["O", 0.1562, 0.0301, 0.9636], ["B", 0.6376, 0.2797, 0.6389], ["O", 0.4101, 0.2653, 0.716], ["Al", 0.8947, 0.3163, 0.668], ["Al", 0.8972, 0.5272, 0.7135], ["O", 0.3095, 0.6409, 0.7927], ["B", 0.2535, 0.8147, 0.9384], ["Al", 0.4058, 0.4173, 0.733], ["Al", 0.7824, 0.3567, 0.8505], ["Al", 0.8328, 0.9442, 0.9237], ["O", 0.625, 0.4091, 0.8539], ["Al", 0.5397, 0.5277, 0.874], ["O", 0.577, 0.9743, 0.8428], ["O", 0.4638, 0.6249, 0.8427], ["Al", 0.0342, 0.9099, 0.7959], ["O", 0.5752, 0.7166, 0.9583], ["Al", 0.6618, 0.7188, 0.6089], ["Al", 0.0677, 0.4828, 0.5433], ["O", 0.708, 0.5857, 0.587], ["O", 0.3895, 0.8116, 0.8155], ["Al", 0.9634, 0.0383, 0.5476], ["O", 0.0267, 0.233, 0.6931], ["O", 0.0462, 0.9898, 0.746], ["O", 0.5455, 0.197, 0.6447], ["O", 0.133, 0.6278, 0.4554], ["O", 0.5274, 0.9242, 0.6132], ["O", 0.3293, 0.2344, 0.8689], ["O", 0.914, 0.4095, 0.8221], ["O", 0.9284, 0.061, 0.9156], ["Al", 0.8646, 0.3425, 0.7745], ["O", 0.4642, 0.3783, 0.5379], ["Al", 0.4922, 0.1576, 0.7468], ["Al", 0.9023, 0.7606, 0.6587], ["B", 0.3962, 0.6895, 0.819], ["O", 0.5594, 0.1519, 0.9677], ["Al", 0.3871, 0.4589, 0.9364], ["Al", 0.5977, 0.3463, 0.5598], ["O", 0.9857, 0.0057, 0.8323], ["O", 0.8869, 0.8715, 0.4593], ["O", 0.1765, 0.8567, 0.8083], ["Al", 0.8682, 0.5165, 0.9312], ["O", 0.7504, 0.2742, 0.6508], ["O", 0.2591, 0.9137, 0.7269], ["Al", 0.8133, 0.8525, 0.509], ["O", 0.5948, 0.3847, 0.6176], ["O", 0.4688, 0.51, 0.6942], ["B", 0.6207, 0.62, 0.9365], ["Al", 0.9908, 0.5245, 0.8488], ["O", 0.489, 0.428, 0.7767], ["O", 0.0116, 0.242, 0.9437], ["O", 0.6412, 0.2033, 0.5564], ["Al", 0.3434, 0.8922, 0.5139], ["O", 0.0942, 0.5173, 0.8885], ["O", 0.9821, 0.6163, 0.9543], ["O", 0.3715, 0.485, 0.6135], ["O", 0.0905, 0.1418, 0.5646], ["O", 0.8783, 0.6087, 0.8755], ["O", 0.5036, 0.1995, 0.8014], ["O", 0.3362, 0.8418, 0.9707], ["O", 0.8157, 0.9967, 0.5278], ["Al", 0.8766, 0.3667, 0.5159], ["Al", 0.887, 0.1122, 0.8203], ["O", 0.3889, 0.4257, 0.8832], ["Al", 0.8012, 0.7314, 0.7616], ["B", 0.6462, 0.8263, 0.7165], ["O", 0.9129, 0.0506, 0.6354], ["O", 0.1213, 0.4726, 0.5969], ["Al", 0.115, 0.8817, 0.7129], ["O", 0.2555, 0.5318, 0.9534], ["Al", 0.9851, 0.1259, 0.7302], ["B", 0.1602, 0.4888, 0.7148], ["O", 0.5768, 0.7782, 0.5631], ["O", 0.5499, 0.656, 0.6441], ["O", 0.8639, 0.5836, 0.7672], ["Al", 0.5593, 0.7495, 0.506], ["B", 0.7857, 0.5165, 0.5687], ["O", 0.7112, 0.0101, 0.9526], ["Al", 0.4713, 0.0501, 0.8174], ["O", 0.7446, 0.4231, 0.5433], ["O", 0.5111, 0.617, 0.486], ["B", 0.6702, 0.1303, 0.9539], ["O", 0.4008, 0.7559, 0.7256], ["O", 0.5612, 0.8907, 0.6964], ["O", 0.8089, 0.2519, 0.4891], ["O", 0.3822, 0.8552, 0.5641], ["O", 0.2732, 0.0205, 0.5075], ["Al", 0.8723, 0.2258, 0.9132], ["O", 0.2394, 0.2567, 0.4972], ["O", 0.1327, 0.7396, 0.7385], ["O", 0.0094, 0.3311, 0.5436], ["O", 0.3745, 0.4044, 0.4592], ["O", 0.1809, 0.4822, 0.6745], ["Al", 0.5644, 0.0184, 0.6547], ["O", 0.5241, 0.5272, 0.9306], ["O", 0.8826, 0.4161, 0.9813], ["O", 0.8527, 0.0753, 0.7064], ["O", 0.7418, 0.8767, 0.7355], ["O", 0.639, 0.7079, 0.7249], ["O", 0.9663, 0.4778, 0.4918], ["O", 0.7276, 0.7627, 0.8129], ["Al", 0.1701, 0.125, 0.5159], ["Al", 0.1256, 0.5987, 0.9314], ["Al", 0.0185, 0.6547, 0.7648], ["O", 0.2203, 0.4909, 0.5202], ["O", 0.7293, 0.5661, 0.9546], ["O", 0.8838, 0.6842, 0.7046], ["O", 0.9918, 0.6879, 0.6206], ["Al", 0.0409, 0.9695, 0.63], ["Al", 0.7507, 0.1424, 0.5272], ["O", 0.7136, 0.027, 0.6542], ["B", 0.2696, 0.1303, 0.8664], ["O", 0.9343, 0.1985, 0.7757], ["O", 0.3872, 0.3633, 0.9798], ["Al", 0.2716, 0.7815, 0.7635], ["O", 0.8311, 0.2039, 0.8595], ["O", 0.8657, 0.7568, 0.5438], ["O", 0.9077, 0.5164, 0.573], ["O", 0.8875, 0.1735, 0.5612], ["O", 0.0876, 0.6549, 0.5432], ["O", 0.2751, 0.8367, 0.898], ["Al", 0.9943, 0.7541, 0.5699], ["O", 0.0353, 0.0527, 0.4946], ["O", 0.6461, 0.1004, 0.4718], ["B", 0.3197, 0.3511, 0.8588], ["O", 0.0854, 0.5795, 0.8082], ["O", 0.1489, 0.7525, 0.9486], ["B", 0.9951, 0.2357, 0.5735], ["O", 0.1654, 0.1101, 0.8831], ["O", 0.6971, 0.7785, 0.4843], ["O", 0.0027, 0.2696, 0.6177], ["O", 0.8823, 0.8621, 0.9689], ["Al", 0.3325, 0.3828, 0.5126], ["Al", 0.2233, 0.5127, 0.7981], ["Al", 0.5779, 0.3388, 0.8058], ["O", 0.8494, 0.3871, 0.9005], ["O", 0.7462, 0.2151, 0.944], ["Al", 0.7092, 0.9137, 0.8312], ["O", 0.4856, 0.8885, 0.4878], ["O", 0.7693, 0.7898, 0.6363], ["O", 0.0211, 0.8626, 0.6697], ["Al", 0.197, 0.6409, 0.5062], ["O", 0.4412, 0.0155, 0.7635], ["O", 0.9176, 0.4726, 0.6599], ["O", 0.3314, 0.0378, 0.8454]]}, "definitions": "The barrier for holes is the channel's valence edge less the insulator's, and that for electrons is the insulator's conduction edge less the channel's. By our own rule, the glass's valence edge passes over one filled level for every 20 anions, which in oxides usually puts it 0.2 to 0.7 eV under the highest, and with nitrogen can put it further. Its conduction edge passes over up to as many empty levels that are spread over fewer than ten atoms.", "run_times": ["r²SCAN and HSE06 on the channel's crystal in our DFT code (8 atoms): 41 s on 16 vCPUs (AMD EPYC).", "melt, quench and vibrations of the glass with PET-MAD, 6 runs (125 atoms): 2,218 to 2,417 s each on 4 vCPUs (AMD EPYC).", "r²SCAN relaxation of the glass in our DFT code, 6 runs (125 atoms): 104 to 280 s each on 16 vCPUs (AMD EPYC).", "levels of the glass in our DFT code, once with HSE06 and twice with dielectric-dependent PBE0, 6 runs (125 atoms): 142 to 406 s each on 16 vCPUs (AMD EPYC, Intel Xeon).", "melt and quench of the insulator on the channel with PET-MAD, 10 runs (260 atoms): 678 to 2,804 s each on 16 vCPUs (AMD EPYC, Intel Xeon).", "r²SCAN relaxation of the stack in our DFT code, 10 runs (260 atoms): 197 to 382 s each on 16 vCPUs (AMD EPYC, Intel Xeon)."]}